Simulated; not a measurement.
{"formula": "Hf2WIn", "space_group": "P4/mmm", "property": "orbital make-up of the electronic states", "method": {"name": "r²SCAN, with Löwdin's projections of the states", "program": "our DFT code", "known_error": "In our tests on 61 crystals, our DFT code and VASP agreed within 0.05 eV on a centre and 1 point on a share nine times in ten, but another choice of orbitals often changes a share by 10 to 60% of itself, and typically moves a centre by 0.1 eV, or by 0.3 for an early metal's d and 0.7 for a metal's p."}, "notes": ["Our DFT code projects the states on free atoms' orbitals, made orthogonal by Löwdin's method, and our own script averages over energy, so counts and shares are approximate.", "A shell's centre is the mean energy of the middle 80% of its filled states, over all its element's atoms, and its marks are the means around their 10% and 90% points. Its count includes its share of the bonds, so a formally empty shell has one too.", "Energies are from the Fermi level, and states are counted down to −17 eV. A shell may have gaps between its marks, so its centre is a mean and needn't be a level. Weight in a distant band can pull a mark far out, and the centre too.", "Densities of states are of both spins, and are converged to about 5%, except beside narrow peaks and in dips. Those at the Fermi level are averaged over about 0.1 eV, so beside a steep edge they take in its tail.", "The rest of the states lies in shells that aren't named, such as most elements' outer s, or in no orbital, as between the atoms. Most metals' empty p shells aren't projected on, so their neighbours' counts and shares take in part of that weight.", "These states are calculated without spin–orbit coupling, which would split Hf 5d, In 5p and W 5d."], "values": {"filled_shells": {"Hf 5d": {"electrons_per_atom": 3.0, "centre_eV": -2.03, "lower_mark_eV": -4.6, "upper_mark_eV": -0.5}, "W 5d": {"electrons_per_atom": 5.1, "centre_eV": -1.71, "lower_mark_eV": -3.4, "upper_mark_eV": -0.6}, "In 5s": {"electrons_per_atom": 1.1, "centre_eV": -6.31, "lower_mark_eV": -8.4, "upper_mark_eV": -3.2}, "In 5p": {"electrons_per_atom": 2.4, "centre_eV": -2.74, "lower_mark_eV": -6.4, "upper_mark_eV": -0.7}}, "states_at_the_fermi_level_per_eV_per_atom": 0.46, "mean_states_per_eV_per_atom_in_ranges_from_the_fermi_level": {"−1.5 to 0 eV": 1.06, "−0.3 to 0 eV": 0.5, "0 to 0.3 eV": 0.44, "0 to 1.5 eV": 0.46}, "shares_at_the_fermi_level_percent": {"Hf 5d": 49, "W 5d": 32, "In 5p": 13, "the rest": 6}, "states_at_the_fermi_level_per_eV_per_atom_of_its_element": {"Hf 5d": 0.46, "W 5d": 0.59, "In 5s": 0.007, "In 5p": 0.24}}, "structure": {"cell": {"a": 3.449, "c": 6.712}, "sites": [["Hf", "2g", 0, 0, 0.2259], ["W", "1c", 0.5, 0.5, 0], ["In", "1d", 0.5, 0.5, 0.5]], "relaxed_in": "r²SCAN", "starting_structure": "a calculated one from the Alexandria database"}, "ground_state": {"method": "r²SCAN", "program": "our DFT code", "energy_above_hull_meV_per_atom": 32, "magnetic_order": "none"}, "notes_on_the_results": {"notes": ["Within 1.5 eV of the Fermi level the density of states, per eV and atom and averaged over about 0.1 eV, is highest (1.62) at −1.35 eV. It stays above half of that from −1.68 to −0.58 eV, which reaches beyond those 1.5 eV. Within 1.5 eV of the Fermi level it is lowest (0.20) at +0.75 eV."]}, "run_times": {"this_property": ["Our DFT code, r²SCAN single point with density of states (4 atoms, 600 k-points, 3,610-point k-mesh for the density of states): 31 s on 4 vCPUs (AMD EPYC)."]}}